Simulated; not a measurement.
{"formula": "CuTa2O6", "space_group": "Pmmm", "property": "Bader charges", "method": {"name": "r²SCAN+U (U = 3 eV on Cu), with Bader's analysis of the density", "program": "our DFT code", "known_error": "In our tests on over 100 crystals, our DFT code's and VASP's mean charges of an element differed by 0.01 e in the median, and by about 0.3 e at most, in perchlorates, where our DFT code's match a calculation with all the electrons."}, "notes": ["Sites are numbered by element in the order of the structure's list, and are given only where an element's atoms differ by 0.05 e or more.", "A Bader charge is not an oxidation state: in a salt it's usually smaller, and in an alloy it also counts how the atoms share the space.", "Our own script averages the atoms' charges, and gives any maximum of the density on a bond between two like atoms of a non-metal or metalloid to those atoms.", "The values leave out spin–orbit coupling.", "The remaining notes are on the crystal's structure and ground state.", "In our tests on ten oxides and oxychlorides of divalent Cu, the gap in r²SCAN with a U missed measured ones by 0.4 eV on average, and was from 1.0 too narrow to 0.4 too wide.", "r²SCAN+U can choose the wrong magnetic order, or give one to a crystal that really has none."], "structure": {"cell": {"a": 7.499, "b": 7.516, "c": 7.556}, "sites": [["Cu", "1a", 0, 0, 0], ["Cu", "1b", 0.5, 0, 0], ["Cu", "1c", 0, 0, 0.5], ["Cu", "1h", 0.5, 0.5, 0.5], ["Ta", "8A", 0.2489, 0.2549, 0.2502], ["O", "4u", 0, 0.2979, 0.2952], ["O", "4v", 0.5, 0.1815, 0.188], ["O", "4w", 0.1933, 0, 0.3213], ["O", "4x", 0.2967, 0.5, 0.1954], ["O", "4y", 0.187, 0.1845, 0], ["O", "4z", 0.3207, 0.3083, 0.5]], "relaxed_in": "r²SCAN+U (U = 3 eV on Cu)", "starting_structure": "a calculated one from the Materials Project"}, "values": {"mean_charges_e": {"Cu": 1.24, "Ta": 3.07, "O": -1.23}, "charges_of_unlike_sites_e": {"O1": -1.2, "O2": -1.25, "O3": -1.26, "O4": -1.2, "O5": -1.25, "O6": -1.23}, "mean_basin_volumes_Å3": {"Cu": 9.4, "Ta": 9.0, "O": 13.1}}, "ground_state": {"method": "r²SCAN+U", "program": "our DFT code", "energy_above_hull_meV_per_atom": 0, "magnetic_order": "ferrimagnetic"}, "run_times": {"this_property": ["Our DFT code, r²SCAN+U single point with Bader charges (36 atoms, 96 k-points, spin-polarised): 1.7 min on 16 vCPUs (AMD EPYC)."]}}